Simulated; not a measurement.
{"formula": "TiAu3Al2", "space_group": "P6_3/mmc", "property": "Bader charges", "method": {"name": "r²SCAN, with Bader's analysis of the density", "program": "our DFT code", "known_error": "In our tests on over 100 crystals, our DFT code's and VASP's mean charges of an element differed by 0.01 e in the median, and by about 0.3 e at most, in perchlorates, where our DFT code's match a calculation with all the electrons."}, "notes": ["Sites are numbered by element in the order of the structure's list, and are given only where an element's atoms differ by 0.05 e or more.", "A Bader charge is not an oxidation state: in a salt it's usually smaller, and in an alloy it also counts how the atoms share the space.", "Our own script averages the atoms' charges, and gives any maximum of the density on a bond between two like atoms of a non-metal or metalloid to those atoms.", "Electrons between the atoms, as in an electride, count as an atom's unless the density has a maximum there.", "The values leave out spin–orbit coupling.", "The remaining notes are on the crystal's structure and ground state.", "r²SCAN can give a metal moments that are too large, or that the real one lacks, and can choose the wrong order."], "structure": {"cell": {"a": 4.391, "c": 12.014}, "sites": [["Ti", "2b", 0, 0, 0.25], ["Au", "2a", 0, 0, 0], ["Au", "4f", "1/3", "2/3", 0.1339], ["Al", "4f", "1/3", "2/3", 0.5997]], "relaxed_in": "r²SCAN", "starting_structure": "a calculated one from the Alexandria database"}, "values": {"mean_charges_e": {"Ti": 1.43, "Au": -1.64, "Al": 1.74}, "charges_of_unlike_sites_e": {"Au1": -1.1, "Au2": -1.91}, "mean_basin_volumes_Å3": {"Ti": 11.3, "Au": 24.3, "Al": 8.0}}, "ground_state": {"method": "r²SCAN", "program": "our DFT code", "energy_above_hull_meV_per_atom": 88, "magnetic_order": "antiferromagnetic"}, "run_times": {"this_property": ["Our DFT code, r²SCAN single point with Bader charges (24 atoms, 360 k-points, spin-polarised): 1.8 min on 16 vCPUs (AMD EPYC)."]}}